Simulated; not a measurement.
{"formula": "HfSnO4", "space_group": "Cmmm", "property": "point defect", "of": {"defect": "Sb on Sn's site"}, "method": {"name": "r²SCAN supercell at one k-point, searched from several starting structures in PBEsol, relaxed in VASP, given its energies by single points in our DFT code, corrected for its size, and set against HSE06's band edges", "program": "VASP 6.6.1 for the supercells' structures, with our DFT code for their energies, our DFT code for the band edges and the permittivity, and pydefect 0.10.1 for the correction", "known_error": "Twenty donors' levels were 0.15 eV from measured ones on average, but the seven deeper than 0.1 eV were 0.4 off and the worst 1.4; formation energies were 0.5 eV off for Schottky and Frenkel pairs, nearly all in halides, and a like calculation of neutral oxygen vacancies was 0.8 eV off. All those tests but the oxygen vacancies' had VASP's energies for the supercells, and not our DFT code's. The cells weren't relaxed again in our DFT code, which would usually change the energies only slightly."}, "notes": ["Charges from +1 to −1 were calculated, in a supercell of 72 atoms whose images lie 9.6 Å apart. There, at one mean-value k-point, away from Γ, VASP relaxed ten defect structures with PBEsol, and then, with r²SCAN, the best at each charge that the defect held. A relaxation stops, often at its first step in the second functional, once it is predicted to gain under 4 meV more in the first or 8 meV in the second, and that gain is counted. One that runs out of steps may have up to 50 meV left. The size correction (after Kumagai and Oba) uses a static permittivity of 14.2 to 17.7 by axis.", "The remaining notes are on the crystal's structure and ground state.", "The gap in r²SCAN is typically 20 to 30% too narrow, by our tests."], "caution": "Some of these results are doubtful; see the notes after them.", "structure": {"cell": {"a": 6.779, "b": 6.831, "c": 3.201}, "sites": [["Hf", "2a", 0, 0, 0], ["Sn", "2c", 0.5, 0, 0.5], ["O", "4h", 0.1957, 0, 0.5], ["O", "4i", 0, 0.3062, 0]], "relaxed_in": "r²SCAN", "starting_structure": "a calculated one, made by putting other elements into a structure from the Materials Project or the Crystallography Open Database and relaxing it with the learned potential PET-OMat"}, "values": {"host_band_gap_eV": 4.12, "stable_charges": null, "transition_levels": [{"charges": "+1/0", "above_valence_band_eV": null, "below_conduction_band_eV": null}, {"charges": "0/-1", "above_valence_band_eV": null, "below_conduction_band_eV": null}], "formation_energy_with_fermi_level_at_valence_band_top_eV": {"+1": -2.8, "0": null, "-1": 4.56}, "formation_energy_with_fermi_level_in_mid_gap_eV": -0.74, "growth_for_these_energies": {"favours_the_defect": "most", "chemical_potentials_from_elements_at_0_K_eV": {"Sb": -0.57, "Sn": -1.68}, "in_equilibrium_with": ["the phases into which the crystal would decompose, in its place", "solid SnO₂ from the Materials Project", "solid SbO₂ from the Materials Project"]}, "unpaired_electrons": {"+1": 0, "0": 1, "-1": 0}}, "ground_state": {"method": "r²SCAN", "program": "our DFT code", "energy_above_hull_meV_per_atom": 26, "magnetic_order": "none"}, "notes_on_the_results": {"notes": ["Aligned by the mean electrostatic potential, HSE06's valence-band top lies 0.79 eV below r²SCAN's, and its conduction-band bottom 0.29 eV above r²SCAN's, whose gap is 3.04 eV with the supercell's settings. These values leave out spin–orbit coupling, which hardly changes the ground state's gap. Unless it is said below, a deep level stays put while those edges move, so its depth changes by that edge's shift.", "The formation energies and levels are from single points in our DFT code with r²SCAN, at the same k-point, on the structures that VASP relaxed: the perfect cell's and the defect's at charges of +1, 0 and −1, and also as the trapped electron distorts it. The elements' energies are our DFT code's too, as the chemical potentials are. The structures, the spins, the orbitals that decide which states count and the relaxation that follows a capture are VASP's. So are r²SCAN's own gap and band edges above.", "The charges' crossing (+1/−1) lies 3.68 eV above the valence-band top.", "At a charge of +1, it has 6 O at 2.01 Å, where Sn had 6 O at 2.07 Å. At a charge of −1, it has 6 O at 2.19 to 2.25 Å, where Sn had 6 O at 2.07 Å. At a charge of 0 the defect has the localised electron. 30% of its orbital is on one Sb, with 47% in all on six O nearby. The Sb's 6 bonds to O, of 2.01 Å, lengthen by 0.10 Å.", "These energies put the crystal 26 meV per atom above its competing phases of other formulas, which is within the functional's error, so it is taken as level with them, which narrows the chemical potentials' range or fixes them.", "The following capture's numbers are only for information, and aren't settled, since the energy of one of its two charges isn't. At a charge of 0 the defect can capture a hole from the valence-band top, which frees 3.57 eV. The atoms then move, by 1.3 amu^½ Å in mass-weighted distance, and give 1.20 eV to phonons, so the emission peaks at 2.37 eV. Of that relaxation, 0.34 eV is the correction for the cell's size, mostly for the ions' polarisation beyond it. The motion and its forces are only those within the cell. By the forces that set off that motion, the phonons' mean energy is 73 meV, and so the Huang–Rhys factor is 16. That makes the band 0.70 eV wide at half its height in the cold, and 0.74 eV at 300 K. The two states' parabolas cross 1.2 eV up, which is the classical barrier to capture without light. Any error in HSE06's gap passes into these energies.", "At a charge of 0 the electron is loosely trapped. In our tests such ones came out up to 1.1 eV deeper than in HSE06, so that charge's energy and levels aren't settled.", "These numbers aren't settled, and are only for information. The charges that came out stable are +1, 0 and −1. With the Fermi level at the valence-band top, the formation energy came out at 0.77 eV at a charge of 0. A localised carrier's energy is from an orbital of the distorted cell without it, and moves with its band edge from r²SCAN to HSE06. Counted from the valence-band top, the runs put the level (+1/0) at 3.57 eV and the level (0/−1) at 3.79 eV.", "O₂ is taken as no richer than at 1000 K and 1 bar, and all else is at 0 K. With the Fermi level less than 2.80 eV above the valence-band top its energy is below zero, so it would form until it had pushed the Fermi level back.", "Only the nearest neighbours are listed, so longer bonds may be left out. HSE06 often makes so wide a gap too narrow, by a few tenths of an eV or, in the widest, by over 2 eV, so levels may lie further from one edge or both than is given, and one just inside the true gap may be missed. The edges' error also passes into the formation energies of charged states, and of those with a shallow or localised carrier."]}, "run_times": {"this_property": ["Our DFT code, r²SCAN single point, 6 runs: from 15 s (6 atoms, 128 k-points) to 47 s (72 atoms, 1 k-point, spin-polarised) on 4 vCPUs, summing to 2.9 min.", "Our DFT code, HSE06 single point (6 atoms, 64 k-points): 5 s on 16 vCPUs (AMD EPYC).", "Our DFT code, r²SCAN single point with band energies, 2 runs (6 atoms, 250 k-points): 7 s (bands at 4 k-points) and 10 s (bands at 22 k-points) on 4 vCPUs (Intel Xeon).", "Our DFT code, r²SCAN DFPT Γ-point phonons, permittivity and Born charges with their ground state (6 atoms, 128 k-points, further k-points of its own for the field's response): 26 s on 4 vCPUs (Intel Xeon 6975P-C).", "pydefect, finite-size charge corrections, 16 runs: 2 to 5 s each on 4 vCPUs, summing to 45 s.", "Its runs, timed or not, include those on the perfect crystal, and any on an element, but not those behind its hull of competing phases."]}}